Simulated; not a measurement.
{"formula": "V2RhPd", "space_group": "P4/mmm", "property": "electric field gradients and quadrupole couplings", "method": {"name": "r²SCAN", "program": "our DFT code", "known_error": "In our tests on 74 crystals, none a known magnet or with a U, 83 quadrupole couplings lay typically 10% from the measured ones, but small ones can be far off, and in four salts with nearly degenerate d orbitals Fe's Mössbauer splittings were mostly 1.6 to 3 times too large."}, "notes": ["The gradients are for atoms at rest. Vzz is the tensor's principal value of largest size. A coupling is the size of eQVzz/h, for the isotope's tabulated quadrupole moment Q (Stone, IAEA, INDC(NDS)-0833, 2021).", "The gradient at Pd is what is left of large parts that cancel. In our repeats of gradients over 0.3 × 10²¹ V/m² that passed our other checks, our DFT code's and VASP's sizes differed by over a quarter at 3 of 36 sites of Pd and 12 of 55 of Pt.", "The gradients are those of the magnetic state, whose order, uneven filling of the orbitals or slight distortion can give a site a gradient or an asymmetry that the structure's symmetry forbids. Where it makes a site's atoms differ, the largest is given. An NQR line leaves out the hyperfine field of that order, which would split it.", "The remaining notes are on the crystal's structure and ground state.", "r²SCAN can give a metal moments that are too large, or that the real one lacks, and can choose the wrong order."], "caution": "Some of these results are doubtful; see the notes after them.", "values": {"sites": {"V": {"Vzz_1e21_V_per_m2": 2.29, "asymmetry": 0.2, "Vzz_axis": "along c", "isotope": "51V", "quadrupole_coupling_size_MHz": 2.89, "highest_NQR_line_MHz": 0.616}, "Rh": {"Vzz_1e21_V_per_m2": 2.33, "asymmetry": 0.0}, "Pd": {"Vzz_1e21_V_per_m2": 2.69, "asymmetry": 0.0, "isotope": "105Pd", "quadrupole_coupling_size_MHz": 42.9, "highest_NQR_line_MHz": 12.9}}}, "structure": {"cell": {"a": 3.827, "c": 3.761}, "sites": [["V", "2e", 0, 0.5, 0.5], ["Rh", "1a", 0, 0, 0], ["Pd", "1c", 0.5, 0.5, 0]], "relaxed_in": "r²SCAN", "starting_structure": "a calculated one from the Alexandria database"}, "ground_state": {"method": "r²SCAN", "program": "our DFT code", "energy_above_hull_meV_per_atom": 70, "magnetic_order": "antiferromagnetic"}, "notes_on_the_results": {"notes": ["By Löwdin's projections, V's d orbitals hold 3.86 electrons, and dxy + dx²−y² − (dxz + dyz)/2 − dz² is +0.27, with z along the axis of Vzz. These counts move charge from anions to cations, so they compare only between sites with like neighbours, and to about 0.03 electron. A positive imbalance makes Vzz more positive, but uneven p orbitals, which aren't counted, often outweigh it.", "At Rh and Pd, a coarser mesh of k-points may change the gradient by up to a quarter, or by 0.04 × 10²¹ V/m² where it is small."]}, "run_times": {"this_property": ["Our DFT code, r²SCAN single point with electric field gradients, 2 runs (4 atoms, spin-polarised): 77 s (6,750 k-points) and 3.2 min (17,640 k-points) on 16 vCPUs (AMD EPYC).", "Our DFT code, r²SCAN single point (4 atoms, 4,050 k-points, spin-polarised): 54 s on 16 vCPUs (AMD EPYC).", "Together these used 86 vCPU-minutes."]}}